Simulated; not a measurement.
{"formula": "Bi3ScO6", "space_group": "P2_1/c", "property": "effective masses", "method": {"name": "r²SCAN without spin–orbit coupling or phonons, as the bare bands' conductivity masses, averaged over each edge's carriers at 300 K", "program": "The DFT code and BoltzTraP2 26.3.1", "known_error": "Without spin–orbit coupling, masses in compounds of Tl, Pb, Bi, Po or At can be far off, and in our tests on two lead chalcogenides were about four times the measured ones or more."}, "notes": ["A carrier's mass is the harmonic mean over directions.", "The distance to the next band is the least at one k-point, among the states within 0.1 eV of the edge.", "Spin–orbit coupling on its heavy atoms can change the masses markedly.", "Coordinates of k are in the reciprocal axes of the conventional cell.", "The remaining notes are on the crystal's structure and ground state.", "With spin–orbit coupling a gap in r²SCAN is usually too narrow, so it needn't be nearer the real one than the gap without."], "caution": "The crystal's structure or ground state is in some doubt; see the notes after the results.", "structure": {"cell": {"a": 5.677, "b": 6.205, "c": 10, "beta": 123.83}, "sites": [["Bi", "2a", 0, 0, 0], ["Bi", "4e", 0.2321, 0.0329, 0.7446], ["Sc", "2d", 0.5, 0, 0.5], ["O", "4e", 0.1209, 0.1641, 0.4425], ["O", "4e", 0.2793, 0.6994, 0.4275], ["O", "4e", 0.4105, 0.0567, 0.2653]], "relaxed_in": "r²SCAN", "starting_structure": "a calculated one from the Alexandria database"}, "values": {"electron_mass_mₑ": 0.57, "electron_masses_by_direction_mₑ": {"at 27° from the normal to the bc plane": 0.43, "at 7° from [10−1]": 0.58, "along b": 0.83}, "electron_density_of_states_mass_mₑ": 0.57, "effective_density_of_conduction_states_at_300_K_per_cm3": 1.1e+19, "conduction_bottom_at": "zone-boundary point k = (0.5, 0, 0)", "distance_to_the_next_conduction_band_eV": 0.22, "hole_mass_mₑ": 1.3, "hole_masses_by_direction_mₑ": {"along b": 1.1, "at 12° from a": 1.1, "at 12° from the normal to the ab plane": 2.1}, "hole_density_of_states_mass_mₑ": 2.2, "effective_density_of_valence_states_at_300_K_per_cm3": 8.1e+19, "valence_top_at": "zone-boundary point k = (0, 0.5, 0.5)", "distance_to_the_next_valence_band_eV": 0.0}, "ground_state": {"method": "r²SCAN", "program": "dft", "energy_above_hull_meV_per_atom": 72, "magnetic_order": "none"}, "notes_on_the_results": {"notes": ["Two bands meet at the valence top.", "The remaining notes are on the crystal's structure and ground state.", "Another structure of this formula, one from Alexandria in space group R-3, lies 13 meV per atom below the crystal.", "Without spin–orbit coupling, a wide gap in r²SCAN of an oxide of Bi is typically within about 10% of the measured edge of absorption."]}, "run_times": {"this_property": ["r²SCAN single point with band energies, 5 runs (20 atoms, 36 k-points): from 12 s (bands at 63 k-points) to 24 s (bands at 320 k-points) on 16 vCPUs (AMD EPYC), summing to 95 s.", "r²SCAN single point with band energies (20 atoms, 36 k-points, bands at 22 k-points): 25 s on 4 vCPUs (Intel Xeon).", "BoltzTraP2, band interpolation and Boltzmann transport (20 atoms, 7 bands, 589 irreducible k-points): 29 s on 4 vCPUs (AMD EPYC).", "Together these used 29 vCPU-minutes."]}}